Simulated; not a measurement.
{"material": "amorphous SiO₂/largely crystalline HfO₂ with an oxide layer of 50% Cs and 50% Hg", "family": "dipole layers between amorphous silica and largely crystalline hafnia", "design": {"dopant": "Hg", "codopant": "Cs", "share": 50}, "added_cations_1e14_per_cm2": {"Cs": 3.63, "Hg": 3.63}, "method": "Learned potentials made this structure. NEP89 quenched the two films, and PET-MAD relaxed them, and then, with every mass set to 25 u, melted the middle of the stack at 5000 K, held it at 3200 K for 4.5 ps, cooled it to 1400 K in 9 ps and then to 100 K, and relaxed it. r²SCAN at 500 eV (PAW, Γ point, dipole correction) then relaxed it for up to 12 steps, towards 0.12 eV/Å. Atoms tagged 0 stayed where the potentials put them, and those tagged 2 moved as one body. The undoped stacks' and crystalline oxides' values were calculated beforehand in the DFT code, with the same PAW files. A threshold shift is the vacuum step of a blank, which is the same stack with a layer of HfO₂, less this stack's.", "check_against_measurements": "This method missed its check: for six elements, differences between mean shifts were 0.32 V off, where 0.25 was allowed and predicting no change gives 0.44. That supports a large change's direction, and not its size. The other quantities are unchecked. No measured shift was compared for Cs. No measured shift was compared for Hg.", "limits": "There is no silicon channel, gate metal or fixed charge, and the layer was put at the interface by hand. The potentials have no explicit long-range electrostatics. PET-MAD's energies favour large dipoles more than r²SCAN's do, so it probably exaggerates differences between layers. The slab's free faces can set its gap. The melt's height is fixed by an assumed volume for each oxide, which the added thickness mostly repeats.", "note": "This is one small glass. Its step scatters from glass to glass by 0.6 to 1.2 V, depending on the layer, so only the mean of many is a prediction. A state's shares are as the DFT code divides it among the atoms, and another division would give other shares.", "zero_of_the_shifts": "The blank only adds HfO₂ to HfO₂, which should shift nothing, yet its vacuum step lies 0.26 ± 0.05 V from that of the stack with no layer, for an unknown cause. So the zero of these shifts is unsure by about that much, and those from the blank were mostly more negative than the measured ones.", "threshold_shift_of_all_cells_V": {"mean": -1.656, "standard_error": 0.107, "cells": 99, "mean_from_the_stack_with_no_layer": -1.392}, "r2SCAN": {"vacuum_step_hafnia_less_silica_eV": 1.849, "slab_gap_eV": 2.219, "highest_filled_state_shares": {"O": 0.95, "Si": 0.0, "Hf": 0.05, "Cs": 0.0, "Hg": 0.0}, "lowest_empty_state_shares": {"O": 0.64, "Si": 0.17, "Hf": 0.01, "Cs": 0.05, "Hg": 0.14}, "threshold_shift_V": -3.437, "largest_force_left_eV_per_angstrom": 0.086, "dopants": {"Cs": {"effective_coordination_number": 4.41, "oxygen_bond_angstrom": 2.929, "share_of_its_oxygens_on_Si": 0.0, "share_of_its_oxygens_on_Hf": 0.86}, "Hg": {"effective_coordination_number": 2.04, "oxygen_bond_angstrom": 2.006, "share_of_its_oxygens_on_Si": 0.0, "share_of_its_oxygens_on_Hf": 0.67}}, "Si_O_Si_bridges": 48, "oxygens_on_one_Si": 0, "O_O_bonds": 0}, "structure_from_the_learned_potentials": {"cell_angstrom": [10.5, 10.5, 30.0], "elements": "O Si O O Si O O O O O O O Si Si O O Si Si O O Si O O O O O O Si Si O Si Si O Si Si Si O Si O O O Si Si O O O O O Si Si O O Si Si O O O O O O Si O O O O Si O O O O Si O O O O Hf O O Hf O O O O O O O Hf O O O O O O Hf O O O O Hf O O O Hf Hf O O Hf Hf O O O O O O O O Hf O Hf O Hf Hf O Hf O Hf O Hf O Hf Hf O Hf O O Hf O Hf Hf O O Hf O Hf Cs Hg O Cs Hg Cs O O O Hg Cs Hg O O", "tags": "11101010001001110000010010011111101100010101111100010010000101001011001012222211221111222121212211221211112221111112122212222121211121212221121111111111111111", "positions_angstrom": [[2.486, 5.373, 10.399], [1.91, 8.12, 12.039], [7.734, 10.075, 15.446], [10.174, 3.996, 5.359], [6.005, 1.592, 11.927], [6.128, 1.006, 5.837], [5.676, 1.526, 10.343], [4.032, 7.667, 8.46], [0.287, 7.834, 7.675], [8.171, 8.088, 8.024], [5.286, 0.25, 12.563], [9.475, 1.37, 5.75], [5.433, 10.312, 6.731], [3.2, 4.114, 9.638], [9.804, 8.408, 10.005], [8.898, 10.144, 11.681], [9.619, 8.668, 8.425], [2.504, 10.096, 6.993], [2.319, 4.42, 5.737], [2.261, 8.677, 6.191], [0.765, 8.012, 6.13], [6.844, 7.039, 10.065], [1.303, 0.606, 6.62], [10.314, 9.224, 5.52], [8.35, 7.557, 12.117], [5.412, 8.695, 6.414], [7.575, 3.194, 5.661], [2.279, 5.216, 12.014], [4.67, 9.324, 12.02], [4.667, 4.084, 10.382], [6.821, 7.059, 11.668], [8.773, 1.154, 11.127], [10.234, 4.155, 9.953], [4.936, 7.294, 7.156], [5.084, 4.414, 11.928], [0.694, 3.185, 10.816], [6.409, 2.52, 7.963], [6.594, 1.3, 9.024], [6.242, 6.45, 7.603], [10.232, 1.911, 11.214], [8.523, 5.543, 8.583], [9.474, 8.653, 11.563], [10.264, 0.127, 6.404], [8.116, 1.194, 9.635], [2.429, 6.279, 15.39], [3.193, 8.949, 12.704], [5.47, 2.974, 12.597], [5.752, 8.129, 12.293], [9.132, 2.937, 6.067], [0.816, 5.0, 5.991], [6.099, 10.469, 8.214], [2.203, 8.085, 10.453], [6.217, 2.586, 6.338], [9.75, 4.507, 8.457], [1.786, 6.615, 12.61], [9.269, 3.171, 7.672], [0.504, 5.069, 7.589], [4.152, 6.164, 6.28], [0.719, 6.55, 5.427], [4.422, 9.406, 10.428], [3.755, 4.588, 6.51], [3.724, 4.882, 12.694], [2.544, 9.824, 8.585], [3.454, 4.271, 8.074], [0.412, 8.692, 12.354], [7.463, 6.754, 8.596], [2.11, 2.892, 9.997], [7.623, 1.738, 12.137], [3.888, 0.28, 6.59], [4.923, 3.544, 6.012], [3.313, 8.717, 9.456], [9.679, 10.195, 7.867], [1.341, 0.652, 20.839], [2.716, 2.398, 22.621], [10.49, 2.39, 22.816], [4.12, 7.64, 23.111], [2.748, 0.641, 24.572], [7.999, 0.642, 24.572], [10.31, 4.113, 19.164], [6.585, 0.625, 20.853], [10.484, 5.886, 22.82], [7.994, 4.141, 24.587], [1.318, 4.115, 20.626], [6.584, 4.108, 20.664], [5.276, 4.074, 17.094], [1.03, 5.879, 18.892], [9.366, 4.137, 23.111], [2.744, 4.138, 24.582], [0.309, 0.635, 24.631], [1.342, 7.639, 20.659], [2.707, 5.884, 22.624], [1.05, 9.484, 18.923], [7.957, 5.884, 22.626], [7.68, 5.891, 20.492], [7.966, 2.4, 22.626], [10.49, 9.385, 22.812], [6.584, 7.676, 20.686], [3.856, 7.649, 20.921], [1.457, 2.389, 24.204], [7.996, 7.638, 24.577], [3.81, 2.297, 18.991], [5.555, 7.644, 24.641], [5.103, 7.628, 19.215], [10.386, 0.638, 19.445], [3.854, 0.634, 21.016], [9.106, 4.102, 20.908], [4.12, 4.141, 23.111], [6.708, 2.392, 24.208], [5.236, 9.389, 22.819], [1.039, 2.287, 18.865], [9.112, 0.632, 21.006], [10.394, 7.643, 17.078], [9.116, 7.683, 20.93], [3.846, 4.127, 20.912], [9.042, 2.281, 18.973], [0.305, 7.638, 24.636], [5.125, 4.104, 19.171], [5.56, 0.641, 24.634], [9.372, 7.636, 23.108], [5.552, 4.141, 24.64], [7.708, 9.383, 20.483], [4.125, 0.643, 23.107], [2.744, 7.637, 24.578], [6.704, 5.89, 24.211], [5.241, 2.393, 22.818], [7.702, 2.387, 20.491], [5.233, 5.892, 22.825], [2.453, 9.38, 20.489], [2.714, 9.388, 22.623], [2.447, 5.865, 20.451], [10.367, 7.63, 19.217], [9.059, 9.475, 18.965], [1.456, 9.385, 24.203], [6.292, 5.903, 18.967], [7.966, 9.388, 22.624], [2.45, 2.41, 20.468], [0.302, 4.136, 24.637], [9.376, 0.637, 23.106], [6.706, 9.389, 24.205], [3.805, 9.476, 18.995], [3.793, 5.891, 18.966], [1.452, 5.885, 24.208], [5.024, 7.66, 17.084], [5.113, 0.637, 19.454], [1.288, 2.121, 15.839], [3.911, 5.252, 16.272], [6.3, 9.482, 18.909], [7.643, 5.807, 16.424], [0.844, 5.419, 16.285], [7.454, 2.251, 16.305], [1.19, 3.985, 12.182], [6.278, 5.548, 12.112], [10.042, 4.085, 17.06], [9.189, 8.963, 16.275], [2.508, 8.909, 16.305], [6.254, 8.972, 16.282], [6.3, 2.276, 18.939], [9.031, 5.915, 19.019]]}, "structure_after_r2SCAN": {"cell_angstrom": [10.5, 10.5, 30.0], "elements": "O Si O O Si O O O O O O O Si Si O O Si Si O O Si O O O O O O Si Si O Si Si O Si Si Si O Si O O O Si Si O O O O O Si Si O O Si Si O O O O O O Si O O O O Si O O O O Si O O O O Hf O O Hf O O O O O O O Hf O O O O O O Hf O O O O Hf O O O Hf Hf O O Hf Hf O O O O O O O O Hf O Hf O Hf Hf O Hf O Hf O Hf O Hf Hf O Hf O O Hf O Hf Hf O O Hf O Hf Cs Hg O Cs Hg Cs O O O Hg Cs Hg O O", "tags": "11101010001001110000010010011111101100010101111100010010000101001011001012222211221111222121212211221211112221111112122212222121211121212221121111111111111111", "positions_angstrom": [[2.489, 5.378, 10.394], [1.903, 8.129, 12.038], [7.882, 9.948, 15.228], [10.174, 3.996, 5.359], [6.004, 1.591, 11.918], [6.128, 1.006, 5.837], [5.671, 1.523, 10.328], [4.032, 7.667, 8.46], [0.287, 7.834, 7.675], [8.171, 8.088, 8.024], [5.284, 0.249, 12.544], [9.475, 1.37, 5.75], [5.433, 10.312, 6.731], [3.2, 4.12, 9.646], [9.804, 8.406, 9.996], [8.882, 10.143, 11.64], [9.619, 8.668, 8.425], [2.504, 10.096, 6.993], [2.319, 4.42, 5.737], [2.261, 8.677, 6.191], [0.765, 8.012, 6.13], [6.837, 7.044, 10.05], [1.303, 0.606, 6.62], [10.314, 9.224, 5.52], [8.352, 7.551, 12.084], [5.412, 8.695, 6.414], [7.575, 3.194, 5.661], [2.27, 5.221, 12.02], [4.672, 9.321, 12.016], [4.677, 4.091, 10.362], [6.824, 7.055, 11.662], [8.773, 1.154, 11.107], [10.235, 4.157, 9.942], [4.936, 7.294, 7.156], [5.088, 4.417, 11.918], [0.697, 3.185, 10.81], [6.409, 2.52, 7.963], [6.594, 1.3, 9.024], [6.242, 6.45, 7.603], [10.236, 1.901, 11.162], [8.523, 5.543, 8.583], [9.471, 8.656, 11.56], [10.264, 0.127, 6.404], [8.117, 1.192, 9.607], [2.631, 6.212, 15.186], [3.193, 8.956, 12.68], [5.459, 2.972, 12.571], [5.75, 8.123, 12.261], [9.132, 2.937, 6.067], [0.816, 5.0, 5.991], [6.099, 10.469, 8.214], [2.203, 8.086, 10.446], [6.217, 2.586, 6.338], [9.75, 4.507, 8.457], [1.755, 6.621, 12.572], [9.269, 3.171, 7.672], [0.504, 5.069, 7.589], [4.152, 6.164, 6.28], [0.719, 6.55, 5.427], [4.43, 9.405, 10.416], [3.755, 4.588, 6.51], [3.727, 4.891, 12.658], [2.544, 9.824, 8.585], [3.454, 4.271, 8.074], [0.41, 8.714, 12.331], [7.463, 6.754, 8.596], [2.109, 2.896, 9.977], [7.622, 1.751, 12.096], [3.888, 0.28, 6.59], [4.923, 3.544, 6.012], [3.314, 8.716, 9.466], [9.679, 10.195, 7.867], [1.513, 0.538, 20.708], [2.884, 2.289, 22.468], [10.659, 2.281, 22.662], [4.289, 7.531, 22.958], [2.917, 0.532, 24.419], [8.168, 0.533, 24.419], [10.514, 4.012, 19.036], [6.764, 0.514, 20.704], [10.652, 5.778, 22.667], [8.162, 4.032, 24.433], [1.503, 4.012, 20.483], [6.764, 4.009, 20.514], [5.43, 3.956, 16.925], [1.237, 5.777, 18.727], [9.535, 4.028, 22.958], [2.912, 4.029, 24.428], [0.478, 0.526, 24.477], [1.518, 7.533, 20.505], [2.876, 5.775, 22.47], [1.249, 9.381, 18.777], [8.126, 5.775, 22.472], [7.874, 5.788, 20.346], [8.135, 2.291, 22.472], [10.659, 9.276, 22.659], [6.756, 7.57, 20.53], [4.03, 7.541, 20.751], [1.626, 2.28, 24.05], [8.165, 7.529, 24.423], [3.998, 2.185, 18.826], [5.724, 7.535, 24.488], [5.291, 7.521, 19.078], [10.576, 0.526, 19.312], [4.027, 0.536, 20.849], [9.278, 4.005, 20.755], [4.288, 4.032, 22.957], [6.877, 2.284, 24.055], [5.405, 9.28, 22.666], [1.251, 2.172, 18.747], [9.276, 0.518, 20.842], [10.561, 7.557, 16.917], [9.287, 7.572, 20.756], [4.031, 4.014, 20.739], [9.25, 2.193, 18.847], [0.474, 7.529, 24.482], [5.323, 4.013, 19.039], [5.728, 0.532, 24.48], [9.54, 7.527, 22.955], [5.721, 4.032, 24.486], [7.899, 9.272, 20.328], [4.294, 0.534, 22.954], [2.913, 7.528, 24.425], [6.872, 5.781, 24.058], [5.41, 2.284, 22.665], [7.89, 2.286, 20.354], [5.402, 5.783, 22.671], [2.639, 9.275, 20.346], [2.883, 9.279, 22.469], [2.633, 5.765, 20.296], [10.555, 7.518, 19.068], [9.251, 9.364, 18.797], [1.625, 9.276, 24.05], [6.493, 5.798, 18.799], [8.135, 9.279, 22.47], [2.64, 2.296, 20.342], [0.471, 4.027, 24.484], [9.545, 0.528, 22.952], [6.875, 9.28, 24.052], [3.998, 9.376, 18.843], [3.989, 5.781, 18.797], [1.621, 5.776, 24.054], [5.184, 7.567, 16.92], [5.324, 0.524, 19.318], [2.678, 2.117, 16.354], [4.157, 5.261, 16.112], [6.498, 9.372, 18.74], [7.889, 5.668, 16.341], [1.099, 5.26, 16.103], [7.91, 2.116, 16.283], [1.182, 3.993, 12.157], [6.288, 5.543, 12.082], [10.312, 3.966, 16.922], [9.346, 8.873, 16.115], [2.638, 8.803, 16.259], [6.417, 8.877, 16.127], [6.497, 2.177, 18.783], [9.227, 5.796, 18.862]]}, "run_times": ["melt and quench of 2 cells with the learned potential PET-MAD, 64 runs (158 atoms): 2,548 to 8,130 s each on 4 vCPUs (AMD EPYC, Intel Xeon).", "r²SCAN relaxation, 119 runs (158 atoms): 164 to 1,508 s each on 16 vCPUs (AMD EPYC, Intel Xeon).", "HSE06 single point, 3 runs (158 atoms): 474 to 675 s each on 16 vCPUs (AMD EPYC)."]}